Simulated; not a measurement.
{"formula": "Sr2TiIrO6", "space_group": "C2/m", "property": "magnetic ground state among collinear orders", "method": {"name": "r²SCAN", "program": "The DFT code, and the DFT code for spin–orbit coupling, in r²SCAN's locally collinear form", "known_error": "On oxides and halides that come out as metals without a U in our tests, it told rightly whether a magnet has a net moment or is an antiferromagnet in 25 of 44, and gave moments to 32 of 38 that have no magnetic order. Its competing phases and elements may have used one too. Put on one zero, their energies agreed within 0.13 meV per atom in nine of ten, but about one magnetic run in fifty ended in another state."}, "notes": ["The moments are spins alone, and a site's is that within a sphere whose radius is about 0.4 of its atom's shortest bond. That holds only a third to three quarters of a 4d or 5d ion's spin.", "A label such as O2 counts that element's sites, in the structure's order.", "The values with spin–orbit coupling rest on a further run, with no atom moved and the spins started along c. All the others leave it out.", "Without a U, r²SCAN can turn an insulating oxide or halide with moments into a metal.", "The magnetic orders were compared without spin–orbit coupling, which is strong on Ir, and can change which is lowest.", "r²SCAN can give a metal moments that are too large, or that the real one lacks, and can choose the wrong order."], "caution": "Some of these results are doubtful; see the notes after them.", "structure": {"cell": {"a": 9.602, "b": 5.538, "c": 5.563, "beta": 125.4}, "sites": [["Sr", "4i", 0.2498, 0, 0.7505], ["Ti", "2a", 0, 0, 0], ["Ir", "2d", 0, 0.5, 0.5], ["O", "4i", 0.2474, 0, 0.2802], ["O", "8j", 0.0167, 0.2477, 0.7695]], "relaxed_in": "r²SCAN", "starting_structure": "a calculated one, made by putting other elements into a structure from the Materials Project or the Crystallography Open Database and relaxing it with the learned potential PET-OMat"}, "values": {"magnetic_order": "ferromagnetic", "kind_of_order_is_decided_in_this_method": true, "net_moment_μB_per_formula_unit": 1.0, "magnetisation_T": 0.097, "site_moments_μB": {"Ti": -0.04, "Ir": 0.44, "O2": 0.07, "O1": 0.07}, "spin_polarisation_at_fermi_level_percent": -92, "whole_band_gap_of_the_insulating_spin_eV": 1.82, "with_spin_orbit": {"sizes_of_spin_moments_μB": {"Ir": 0.04}, "net_spin_moment_μB_per_formula_unit": 0.08}, "without_it_on_the_same_k_points": {"sizes_of_spin_moments_μB": {"Ir": 0.45}, "net_spin_moment_μB_per_formula_unit": 1.0}, "list_of_orders": [{"order": "parallel spins", "energy_meV_per_magnetic_atom": 0}, {"order": "spins opposed in 3/10 of the Ir–Ir pairs at 5.54 Å", "energy_meV_per_magnetic_atom": 17.4}, {"order": "spins opposed in 2/5 of the Ir–Ir pairs at 5.54 Å (0.3 μB on Ir)", "energy_meV_per_magnetic_atom": 26}, {"order": "spins opposed in 3/5 of the Ir–Ir pairs at 5.54 Å (0.2 μB on Ir)", "energy_meV_per_magnetic_atom": 26}]}, "ground_state": {"method": "r²SCAN", "program": "The DFT code, and the DFT code for spin–orbit coupling, in r²SCAN's locally collinear form", "energy_above_hull_meV_per_atom": 0}, "notes_on_the_results": {"notes": ["By their coarse meshes of k-points, the list's energies can be several meV off.", "The polarisation is averaged over about 0.1 eV, and is negative since it favours the minority spin.", "The crystal's relaxation began in space group P-1 with 10 atoms in the primitive cell, and ended within 0.03 Å of the higher symmetry of space group C2/m.", "This is the lowest state found from 11 collinear starts. The list's distances and energies, per Ir, are from rougher runs with fewer k-points, on the structure relaxed from parallel spins. With the two compared states relaxed and with the full k-points, the best other state of short period lies 18.8 meV per Ir higher. An order that turns over less often, as with two layers up and two down, lies closer to parallel spins, at +12.4 meV per Ir with the full k-points, but isn't counted as the best other state. The list leaves out the state without moments, which lies at +31.", "It is a half-metal, with its gap in the majority spin. The polarisation's average reaches an edge of that gap, so the polarisation isn't a half-metal's 100% in the other spin, and the crystal may only be near one.", "Its states at the Fermi level have no value with spin–orbit coupling, since the ground state and the further runs with it and without it don't all have the same net moment, which may or may not be the coupling's doing.", "The run with the coupling was started afresh, and also from larger moments. The starts ended within 0.1 meV per atom of each other, and the first is given.", "With spin–orbit coupling, Ir's spin density can point many ways within each atom, and r²SCAN has no unique form for that. The run with it takes the locally collinear form, which follows the spin's direction at each point. The gap and Ir's spin can depend strongly on that choice, and on the code. The projected form, which is the DFT code's default and takes only the spin along one axis, tends to give narrower gaps, and the multicollinear form wider ones. None is known to be the most accurate.", "The integral of the spin density's size, whatever its direction, is 0.40 μB per formula unit with the coupling and 1.19 without it."]}}